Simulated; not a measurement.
{"formula": "CoFeGe2O6", "space_group": "C2/c", "property": "Bader charges", "method": {"name": "r²SCAN+U (U = 2.3 eV on Co and 2.5 eV on Fe), with Bader's analysis of the density", "program": "our DFT code", "known_error": "In our tests on over 100 crystals, our DFT code's and VASP's mean charges of an element differed by 0.01 e in the median, and by about 0.3 e at most, in perchlorates, where our DFT code's match a calculation with all the electrons."}, "notes": ["A Bader charge is not an oxidation state: in a salt it's usually smaller, and in an alloy it also counts how the atoms share the space.", "Our own script averages the atoms' charges, and gives any maximum of the density on a bond between two like atoms of a non-metal or metalloid to those atoms.", "The remaining notes are on the crystal's structure and ground state.", "In our tests on oxides, the gap in r²SCAN with a U missed measured ones by 0.5 eV on average, and was about as often too wide as too narrow.", "r²SCAN+U can choose the wrong magnetic order, or give one to a crystal that really has none."], "structure": {"cell": {"a": 9.689, "b": 9.121, "c": 5.178, "beta": 100.49}, "sites": [["Co", "4e", 0, 0.2286, 0.25], ["Fe", "4e", 0, 0.5904, 0.25], ["Ge", "8f", 0.1976, 0.0937, 0.7855], ["O", "8f", 0.1156, 0.2413, 0.6168], ["O", "8f", 0.1194, 0.4071, 0.1411], ["O", "8f", 0.1393, 0.0671, 0.0937]], "relaxed_in": "r²SCAN+U (U = 2.3 eV on Co and 2.5 eV on Fe)", "starting_structure": "a calculated one from the Alexandria database"}, "values": {"mean_charges_e": {"Co": 1.45, "Fe": 1.52, "Ge": 2.44, "O": -1.31}, "mean_basin_volumes_Å3": {"Co": 9.4, "Fe": 9.2, "Ge": 7.9, "O": 13.0}}, "ground_state": {"method": "r²SCAN+U", "program": "our DFT code", "energy_above_hull_meV_per_atom": 14, "magnetic_order": "antiferromagnetic"}, "run_times": {"this_property": ["Our DFT code, r²SCAN+U single point with Bader charges (40 atoms, 96 k-points, spin-polarised): 83 s on 16 vCPUs (AMD EPYC)."]}}